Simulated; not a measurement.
{"film": "amorphous In–Ga–Zn oxide (In:Ga:Zn = 5:1:6)", "defect": "an oxygen vacancy", "method": "Plane-wave PAW DFT in VASP 6.6.1, with the potentials In_d, Ga_d_GW, Zn, O and H, at 450 eV, in a periodic amorphous cell of about 72 metal atoms, made self-consistent at the one k-point (¼, ¼, ¼). Each run begins with a rough one in PBEsol, which in a charged cell gives a BRMIX warning, as it starts from neutral atoms. Every run is a single point at a structure that r²SCAN relaxed in our DFT code, in a cell that a learned potential had quenched. A defect's structure is a minimum from a search about one site. It needn't be the lowest there, nor its charge the stable one. The cell has one defect for about 100 O, and a uniform background cancels any charge. Its O are matched to the perfect film's by the least movement, which also names any vacant site, and a distance from the defect is from the nearest of that site and its H. r²SCAN and LAK are meta-GGAs, and HSE06 is a screened hybrid. A quadrupole coupling, as NMR sees it, is C_Q = eQV_zz/h, where V_zz is the largest principal value in size of the electric field gradient at the nucleus, with the atoms at rest and no spin. η is that tensor's asymmetry, from 0 to 1, and near 1 the sign of C_Q means little. Q is 2.85783 for ²H, −25.58 for ¹⁷O, 772 for ¹¹⁵In, 107 for ⁷¹Ga and 122 for ⁶⁷Zn, in mb (Pyykkö, Mol. Phys. 116, 1328, 2018), the last good to 8%. The cores are frozen, so their polarisation is left out. The atoms described are any H, any hydroxyl's O, the nearest metal to any H on metal and, where electrons are trapped, the nearby metal or pair of metals whose spheres gain most s electrons in r²SCAN. Beside an H, those must also match the metals that hold the electrons in our DFT code. If that leaves no O or no metal, the most changed one is added, which is that within 4 Å whose 1s level the defect moves most, up or down. In, Ga and Zn count as bonded to O within 2.65, 2.35 and 2.5 Å, and to H within 2.45, 2.2 and 2.25, and H to O within 1.3.", "film's_making": "The film is modelled by 7 cubic, periodic and stoichiometric cells of 162 atoms, with no surface and no hydrogen of their own. A learned potential cooled each from a melt, at 10 K/ps from 1,900 to 700 K, at no pressure. 1 more of this film's cells was dropped for beginning to crystallise. r²SCAN relaxed the cells to zero pressure, though a cube keeps a shear stress of about 1 GPa, and aged them: it put a vacancy (neutral, and +2) or a proton at each O, or a hydride beside each metal atom, relaxed, undid that and relaxed again, and kept any form that was over 0.04 eV lower with no O–O or metal–metal bond. A wider search can still find lower ones. A sputtered or ALD film isn't made so, and its structure may differ.", "known_errors": "Against PySCF's r²SCAN with all electrons in 11 small molecules, the gradients at In, Ga and Zn were on average 10 to 12% too small with the usual potentials, and 2 to 4% with semicore ones, which free the next s and p shells. With either they were about 4% too small at O, and 3% too large at H. In four cells of amorphous InGaZnO₄, semicore potentials raised In's by 10%, Ga's by 9% and Zn's by 4%. No value here is corrected for that. In five defects' cells with the usual potentials, a cutoff of 600 eV or four k-points moved an element's in r²SCAN by under 1% on average. No larger cell was tried, and no second code has repeated a film.", "lab_check": "Against seven measured couplings of Zn, Ga and O in crystalline oxides and hydroxides, r²SCAN's median miss was 20%, which misses our bar of 15%, LAK's 20% and HSE06's 18%. r²SCAN's were 20 to 26% too small at three Ga, 43% at the one Zn, and up to 17% too large at three O. With semicore potentials, which we tried afterwards, its median miss was 18%. We found none at In or H, or in a film.", "series": "Quadrupole couplings: oxygen vacancies in amorphous In–Ga–Zn oxide (In:Ga:Zn = 5:1:6)", "cell": {"name": "cell 5, site 76", "atoms_with_no_defect": "In30 Ga6 Zn36 O90", "side_Å": 12.78, "film's_density_g/cm³": 6.14}, "charge": "0", "metals_about_the_vacant_site_in_the_perfect_film": "Zn4", "atoms_within_4_Å_of_the_defect_or_described_below,_by_their_numbers_in_this_cell,_xyz_in_Å": "the vacant site: 0.00 0.00 0.00; Zn 51: 1.18 0.06 1.02; Zn 54: -1.35 -0.47 0.81; Zn 65: -0.40 1.56 -0.48; Zn 37: 0.49 -1.16 -1.65; O 79: 1.72 -1.60 -0.11; O 152: -0.88 -0.23 -2.74; O 115: -0.73 -1.83 2.11; O 81: -2.68 -1.22 -0.48; O 95: 2.02 2.00 1.00; O 114: 0.94 2.27 -1.78; O 124: -2.24 1.98 -1.28; O 145: -2.99 0.57 1.32; O 74: -0.81 3.13 0.78; O 143: 1.96 -0.34 -2.74; O 137: -0.64 -2.79 -1.89; Ga 35: -2.21 -1.46 -2.25; O 94: 1.53 -0.24 3.13; Zn 66: 1.22 -3.46 0.28; Zn 50: -2.21 2.24 1.91; O 98: 3.83 0.55 -0.52; Ga 30: 0.14 -1.41 3.66; Zn 58: 0.97 1.34 -3.60; In 7: 3.46 -1.27 -1.50", "about_this_form": ["In r²SCAN this form's highest filled level lies 0.3 to 0.7 eV under the conduction edge. "], "nuclei": [{"nucleus": "¹⁷O of atom 79", "is": "the most changed O within 4 Å", "neighbours_(and_how_many_O_each_metal_has)": "Zn at 1.96 Å (4 O), Zn at 2.02 Å (4 O), Zn at 2.08 Å (3 O), In at 2.26 Å (6 O)", "from_the_defect_Å": 2.35, "in_the_perfect_film": "Zn at 1.98 Å (5 O), Zn at 2.02 Å (4 O), In at 2.20 Å (6 O), In at 2.33 Å (5 O)", "moved_from_there_Å": 0.62, "in_the_perfect_film_in_r²SCAN": {"C_Q_MHz": 1.78, "η": 0.69}, "C_Q_MHz": {"r²SCAN": -1.57, "LAK": -1.5, "HSE06": -1.53}, "η": {"r²SCAN": 0.48, "LAK": 0.55, "HSE06": 0.6}}, {"nucleus": "⁶⁷Zn of atom 51", "is": "a metal with a share of the trapped electrons", "neighbours": "O at 2.08, 2.11 and 2.17 Å; nearest metal Zn at 2.60 Å", "from_the_defect_Å": 1.56, "in_the_perfect_film": "O at 1.94, 2.02, 2.07 and 2.15 Å; nearest metal Zn at 2.81 Å", "moved_from_there_Å": 0.47, "s_electrons_gained_in_r²SCAN": 0.06, "in_the_perfect_film_in_r²SCAN": {"C_Q_MHz": 21.6, "η": 0.19}, "C_Q_MHz": {"r²SCAN": 14.1, "LAK": 14.7, "HSE06": 14.7}, "η": {"r²SCAN": 0.62, "LAK": 0.51, "HSE06": 0.53}}, {"nucleus": "⁶⁷Zn of atom 54", "is": "a metal with a share of the trapped electrons", "neighbours": "O at 1.98, 2.00 and 2.00 Å; nearest metal Zn at 2.58 Å", "from_the_defect_Å": 1.64, "in_the_perfect_film": "O at 1.92, 1.93, 1.96 and 1.99 Å; nearest metal Zn at 3.02 Å", "moved_from_there_Å": 0.33, "s_electrons_gained_in_r²SCAN": 0.06, "in_the_perfect_film_in_r²SCAN": {"C_Q_MHz": 20.5, "η": 0.6}, "C_Q_MHz": {"r²SCAN": -12.6, "LAK": 13.0, "HSE06": -13.2}, "η": {"r²SCAN": 0.92, "LAK": 0.98, "HSE06": 0.99}}], "other_atoms_within_4_Å": {"columns": "the atom (and its neighbours), its distance from the defect in Å, C_Q in MHz in the perfect film in r²SCAN, the same here in r²SCAN, LAK and HSE06, and η here in r²SCAN", "rows": ["Zn 65 (3 O, was 4 O) 1.68 16.7 9.1 10.1 10.2 0.28", "Zn 37 (4 O) 2.07 11.2 31.6 32.2 31.7 0.20", "O 152 (InGaZn) 2.89 3.37 3.87 3.65 4.04 0.49", "O 115 (InGaZn) 2.89 4.71 5.06 4.67 5.30 0.17", "O 81 (InGaZn2) 2.98 -2.91 2.14 1.99 2.15 0.66", "O 95 (In2Zn2) 3.01 4.57 3.93 3.81 4.11 0.87", "O 114 (In2Zn2) 3.03 0.76 -1.31 -1.21 1.43 0.99", "O 124 (In3Zn) 3.25 2.42 1.63 1.55 1.72 0.89", "O 145 (InZn3) 3.32 1.32 2.27 2.20 2.33 0.23", "O 74 (In2Zn2) 3.33 -1.82 -1.96 -1.81 -2.18 0.44", "O 143 (InGaZn2) 3.39 -1.73 -1.51 -1.47 -1.54 0.78", "O 137 (InGaZn2, was InZn3) 3.43 3.82 2.52 2.34 2.64 0.69", "Ga 35 (5 O, was 4 O) 3.48 13.7 -13.4 13.7 -13.9 0.99", "O 94 (InGaZn2) 3.49 1.88 2.08 1.96 2.22 0.81", "Zn 66 (4 O, was 5 O) 3.68 -18.2 -17.3 -17.7 -18.2 0.57", "Zn 50 (4 O) 3.68 22.4 22.5 23.0 22.8 0.18", "O 98 (In3Zn) 3.90 1.77 1.74 1.60 1.84 0.97", "Ga 30 (4 O) 3.92 -10.3 -11.0 -11.0 -11.7 0.57", "Zn 58 (5 O) 3.96 21.0 19.1 19.6 19.2 0.80", "In 7 (6 O) 3.98 188 226 224 234 0.30"]}, "run_times": ["r²SCAN ground state, with core levels and field gradients, in VASP, 2 runs (161 to 162 atoms): 504 to 682 s each on 16 vCPUs (AMD EPYC, Intel Xeon).", "LAK ground state, with core levels and field gradients, in VASP (161 atoms): 877 s on 16 vCPUs (AMD EPYC).", "HSE06 ground state, with core levels and field gradients, in VASP (161 atoms): 3,239 s on 16 vCPUs (AMD EPYC)."]}